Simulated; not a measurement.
{"series": "F on the dangling bonds in a stack of Si₄O₅N₂ on Si(001)", "what_changes": "the site", "about": "These values are gathered from the members' own records, and the series may have further members that aren't given here. A pair of members is compared in the methods that have both. The methods disagree on it if two put it in opposite orders, each by more than any stated margin, and it's otherwise too close to tell if one is within that margin. Signs are counted likewise. A percentage is null where the mean size is within the margin. Agreement between methods doesn't show that they're right.", "quantities": [{"quantity": "the binding energy against the free atoms or radicals, in eV, with the Fermi level at mid-gap in Si", "methods_and_checks": ["Plane-wave PAW DFT, with waves that fade out about a cutoff of 510 eV and end at 561, the one k-point (¼, ¼, ¼) and 0.01 eV of Gaussian smearing. The meta-GGA r²SCAN and the screened hybrid HSE06 each relaxed all the atoms, at a fixed lattice. The learned potential PET-MAD proposed the forms. Each defect is in its lowest held charge, and a group such as OH is whole unless a note says otherwise. A layer's band edges are calculated apart, in the same functional on a k-mesh, and lined up by the potential at its inner atoms. They are the bulk material's, and lack a thin layer's confinement, though a monolayer's are those of the lone sheet. A crystal's have r²SCAN's shift from spin–orbit coupling, which nothing else has, and a glass's lie in the tails of its bands. Against 10 measured activation energies of H₂'s reaction with dangling bonds and of the H's loss, with zero-point terms, HSE06 was 0.35 eV off on average (16% of their size). That missed our marks, but beat predicting no change between like cases. The others' mean misses were: HISS 0.36 eV (17%), r²SCAN 0.39 eV (18%). At the Si and Ge of a channel, its barriers counted from H₂ in the gas were on average 0.33 eV too low (21%), and its energies to free an H atom 0.48 eV too high (18%). Some of the measured barriers count from H₂ dissolved in the oxide, which could move that first error by 0.1 eV (6%) either way. Those are all in Si, SiGe, SiC or SiO₂, and no other material's, passivant's or step's energy was checked. r²SCAN's anharmonic X–H stretches were on average 2.6% from 12 measured ones, some of them on free surfaces. That failed our check, as it did no better between like cases than predicting no change. Against 10 measured levels of dangling bonds at Si and SiC under SiO₂, HSE06 was 0.58 eV off on average (28% of the gap). That failed our check, as it did no better between like cases than predicting no change. On Si its +1/0 levels were on average 0.31 eV too low (28%), and its 0/−1 levels 0.13 eV too high (12%). On SiC those of a C adatom over a second-layer C, which may not be the measured centre, were 2.01 eV too high (62%). Against 46 measured levels of main-group defects in bulk crystals, placed in the middle of such stacks' channels, HSE06 gave a value for 43, and was 0.13 eV off on average (7% of the gap). That missed our marks, but beat predicting no change between like cases. Against 24 measured levels of transition metals placed likewise, HSE06 was 0.18 eV off on average (13% of the gap). That passed our check. Against 9 measured levels in insulators, which are less surely assigned, HSE06 gave a value for 7, and was 0.54 eV off on average (8% of the insulator's calculated gap), mostly too low. That missed our marks, but beat predicting no change between like cases. Against 36 measured valence offsets at insulators, HSE06 was 0.73 eV off on average (36% of their size), mostly too low. That missed our marks, but beat predicting no change between like cases. HSE06's isotropic hyperfine couplings were a median of 22% from 9 measured ones. That missed our marks, but beat predicting no change between like cases."], "members": [{"member": "a dangling bond on N, backed by two Si, at H144, 4.5 Å into the amorphous Si₄O₅N₂ from interface 2, Si(001) under Si₄O₅N₂", "note": "At mid-gap HSE06 has the charge −1 when bare, and 0 with the passivant. The stack was built round an H atom at this site, so a larger passivant may have less room than one that was there as the insulator grew.", "HSE06": 1.93, "HISS": 2.01, "r²SCAN": 1.91}, {"member": "a dangling bond on N, backed by two Si, at H146, 3.7 Å into the amorphous Si₄O₅N₂ from interface 2, Si(001) under Si₄O₅N₂", "note": "At mid-gap HSE06 has the charge −1 when bare, and 0 with the passivant. The stack was built round an H atom at this site, so a larger passivant may have less room than one that was there as the insulator grew.", "HSE06": 2.21, "HISS": 2.29, "r²SCAN": 2.21}, {"member": "a dangling bond on Si, backed by three Si (a centre of the Pb family), at H119, 0.9 Å into the Si from interface 1, Si(001) under Si₄O₅N₂", "note": "The stack was built round an H atom at this site, so a larger passivant may have less room than one that was there as the insulator grew.", "HSE06": 5.12, "HISS": 5.21, "r²SCAN": 5.28}, {"member": "a dangling bond on Si, backed by three Si (a model of the Pb1 centre), at H122, 1.1 Å into the Si from interface 2, Si(001) under Si₄O₅N₂", "note": "The stack was built round an H atom at this site, so a larger passivant may have less room than one that was there as the insulator grew.", "HSE06": 5.31, "HISS": 5.43, "r²SCAN": 5.49}, {"member": "a dangling bond on Si, backed by two N and one O, at H148, 4.1 Å into the amorphous Si₄O₅N₂ from interface 1, Si(001) under Si₄O₅N₂", "note": "The stack was built round an H atom at this site, so a larger passivant may have less room than one that was there as the insulator grew.", "HSE06": 5.44, "HISS": 5.6, "r²SCAN": 5.6}, {"member": "a dangling bond on Si, backed by two N and one O, at H150, 1.9 Å into the amorphous Si₄O₅N₂ from interface 1, Si(001) under Si₄O₅N₂", "note": "At mid-gap HSE06 has the charge +1 when bare, and 0 with the passivant. The stack was built round an H atom at this site, so a larger passivant may have less room than one that was there as the insulator grew.", "HSE06": 6.11, "HISS": 6.26, "r²SCAN": 6.52}], "agreement": {"margin": 0.05, "all methods": {"on_each_member's_sign": {"agree": 6, "disagree": 0}, "on_each_pair's_order": {"agree": 15, "disagree": 0}}, "HISS against HSE06": {"on_each_member's_sign": {"agree": 6, "disagree": 0}, "on_each_pair's_order": {"agree": 15, "disagree": 0}, "mean_difference": 0.113, "mean_absolute_difference_as_percent_of_the_mean_size": 2.6, "mean_absolute_difference_in_changes_between_members_as_percent_of_their_mean_size": 2.1}, "r²SCAN against HSE06": {"on_each_member's_sign": {"agree": 6, "disagree": 0}, "on_each_pair's_order": {"agree": 15, "disagree": 0}, "mean_difference": 0.148, "mean_absolute_difference_as_percent_of_the_mean_size": 3.6, "mean_absolute_difference_in_changes_between_members_as_percent_of_their_mean_size": 8.7}}}, {"quantity": "the energy that passivation takes up, in eV, with atoms exchanged with their elements and the Fermi level at mid-gap in Si", "methods_and_checks": ["Plane-wave PAW DFT, with waves that fade out about a cutoff of 510 eV and end at 561, the one k-point (¼, ¼, ¼) and 0.01 eV of Gaussian smearing. The meta-GGA r²SCAN and the screened hybrid HSE06 each relaxed all the atoms, at a fixed lattice. The learned potential PET-MAD proposed the forms. Each defect is in its lowest held charge, and a group such as OH is whole unless a note says otherwise. A layer's band edges are calculated apart, in the same functional on a k-mesh, and lined up by the potential at its inner atoms. They are the bulk material's, and lack a thin layer's confinement, though a monolayer's are those of the lone sheet. A crystal's have r²SCAN's shift from spin–orbit coupling, which nothing else has, and a glass's lie in the tails of its bands. Against 10 measured activation energies of H₂'s reaction with dangling bonds and of the H's loss, with zero-point terms, HSE06 was 0.35 eV off on average (16% of their size). That missed our marks, but beat predicting no change between like cases. The others' mean misses were: HISS 0.36 eV (17%), r²SCAN 0.39 eV (18%). At the Si and Ge of a channel, its barriers counted from H₂ in the gas were on average 0.33 eV too low (21%), and its energies to free an H atom 0.48 eV too high (18%). Some of the measured barriers count from H₂ dissolved in the oxide, which could move that first error by 0.1 eV (6%) either way. Those are all in Si, SiGe, SiC or SiO₂, and no other material's, passivant's or step's energy was checked. r²SCAN's anharmonic X–H stretches were on average 2.6% from 12 measured ones, some of them on free surfaces. That failed our check, as it did no better between like cases than predicting no change. Against 10 measured levels of dangling bonds at Si and SiC under SiO₂, HSE06 was 0.58 eV off on average (28% of the gap). That failed our check, as it did no better between like cases than predicting no change. On Si its +1/0 levels were on average 0.31 eV too low (28%), and its 0/−1 levels 0.13 eV too high (12%). On SiC those of a C adatom over a second-layer C, which may not be the measured centre, were 2.01 eV too high (62%). Against 46 measured levels of main-group defects in bulk crystals, placed in the middle of such stacks' channels, HSE06 gave a value for 43, and was 0.13 eV off on average (7% of the gap). That missed our marks, but beat predicting no change between like cases. Against 24 measured levels of transition metals placed likewise, HSE06 was 0.18 eV off on average (13% of the gap). That passed our check. Against 9 measured levels in insulators, which are less surely assigned, HSE06 gave a value for 7, and was 0.54 eV off on average (8% of the insulator's calculated gap), mostly too low. That missed our marks, but beat predicting no change between like cases. Against 36 measured valence offsets at insulators, HSE06 was 0.73 eV off on average (36% of their size), mostly too low. That missed our marks, but beat predicting no change between like cases. HSE06's isotropic hyperfine couplings were a median of 22% from 9 measured ones. That missed our marks, but beat predicting no change between like cases."], "members": [{"member": "a dangling bond on N, backed by two Si, at H144, 4.5 Å into the amorphous Si₄O₅N₂ from interface 2, Si(001) under Si₄O₅N₂", "note": "At mid-gap HSE06 has the charge −1 when bare, and 0 with the passivant. The stack was built round an H atom at this site, so a larger passivant may have less room than one that was there as the insulator grew.", "HSE06": -1.16, "HISS": -1.36, "r²SCAN": -1.05}, {"member": "a dangling bond on N, backed by two Si, at H146, 3.7 Å into the amorphous Si₄O₅N₂ from interface 2, Si(001) under Si₄O₅N₂", "note": "At mid-gap HSE06 has the charge −1 when bare, and 0 with the passivant. The stack was built round an H atom at this site, so a larger passivant may have less room than one that was there as the insulator grew.", "HSE06": -1.44, "HISS": -1.64, "r²SCAN": -1.35}, {"member": "a dangling bond on Si, backed by three Si (a centre of the Pb family), at H119, 0.9 Å into the Si from interface 1, Si(001) under Si₄O₅N₂", "note": "The stack was built round an H atom at this site, so a larger passivant may have less room than one that was there as the insulator grew.", "HSE06": -4.34, "HISS": -4.56, "r²SCAN": -4.43}, {"member": "a dangling bond on Si, backed by three Si (a model of the Pb1 centre), at H122, 1.1 Å into the Si from interface 2, Si(001) under Si₄O₅N₂", "note": "The stack was built round an H atom at this site, so a larger passivant may have less room than one that was there as the insulator grew.", "HSE06": -4.53, "HISS": -4.79, "r²SCAN": -4.63}, {"member": "a dangling bond on Si, backed by two N and one O, at H148, 4.1 Å into the amorphous Si₄O₅N₂ from interface 1, Si(001) under Si₄O₅N₂", "note": "The stack was built round an H atom at this site, so a larger passivant may have less room than one that was there as the insulator grew.", "HSE06": -4.66, "HISS": -4.95, "r²SCAN": -4.75}, {"member": "a dangling bond on Si, backed by two N and one O, at H150, 1.9 Å into the amorphous Si₄O₅N₂ from interface 1, Si(001) under Si₄O₅N₂", "note": "At mid-gap HSE06 has the charge +1 when bare, and 0 with the passivant. The stack was built round an H atom at this site, so a larger passivant may have less room than one that was there as the insulator grew.", "HSE06": -5.34, "HISS": -5.61, "r²SCAN": -5.67}], "agreement": {"margin": 0.05, "all methods": {"on_each_member's_sign": {"agree": 6, "disagree": 0}, "on_each_pair's_order": {"agree": 15, "disagree": 0}}, "HISS against HSE06": {"on_each_member's_sign": {"agree": 6, "disagree": 0}, "on_each_pair's_order": {"agree": 15, "disagree": 0}, "mean_difference": -0.24, "mean_absolute_difference_as_percent_of_the_mean_size": 6.7, "mean_absolute_difference_in_changes_between_members_as_percent_of_their_mean_size": 2.3}, "r²SCAN against HSE06": {"on_each_member's_sign": {"agree": 6, "disagree": 0}, "on_each_pair's_order": {"agree": 15, "disagree": 0}, "mean_difference": -0.0683, "mean_absolute_difference_as_percent_of_the_mean_size": 3.8, "mean_absolute_difference_in_changes_between_members_as_percent_of_their_mean_size": 9.0}}}]}